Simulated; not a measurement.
{"formula": "CaIrO3", "space_group": "Pnma", "property": "Bader charges", "method": {"name": "r²SCAN, with Bader's analysis of the density", "program": "our DFT code", "known_error": "In our tests on over 100 crystals, our DFT code's and VASP's mean charges of an element differed by 0.01 e in the median, and by about 0.3 e at most, in perchlorates, where our DFT code's match a calculation with all the electrons."}, "notes": ["A Bader charge is not an oxidation state: in a salt it's usually smaller, and in an alloy it also counts how the atoms share the space.", "Our own script averages the atoms' charges, and gives any maximum of the density on a bond between two like atoms of a non-metal or metalloid to those atoms.", "Electrons between the atoms, as in an electride, count as an atom's unless the density has a maximum there.", "The values leave out spin–orbit coupling.", "The remaining notes are on the crystal's structure and ground state.", "A real form can lie above another if it is made at high pressure or temperature. DFT can also misrank two forms, as r²SCAN puts rutile above anatase, and hcp Co above bcc.", "Without a U, r²SCAN can turn an insulating oxide or halide with moments into a metal.", "r²SCAN can give a metal moments that are too large, or that the real one lacks, and can choose the wrong order."], "caution": "The crystal's structure or ground state is in some doubt; see the notes after the results.", "structure": {"cell": {"a": 5.632, "b": 7.657, "c": 5.296}, "sites": [["Ca", "4c", 0.0653, 0.25, 0.4797], ["Ir", "4a", 0, 0, 0], ["O", "4c", 0.4593, 0.25, 0.6083], ["O", "8d", 0.1965, 0.5531, 0.6899]], "relaxed_in": "r²SCAN", "starting_structure": "a calculated one from the Materials Project"}, "values": {"mean_charges_e": {"Ca": 1.6, "Ir": 1.72, "O": -1.11}, "mean_basin_volumes_Å3": {"Ca": 10.8, "Ir": 12.3, "O": 11.3}}, "ground_state": {"method": "r²SCAN", "program": "our DFT code", "energy_above_hull_meV_per_atom": 39, "magnetic_order": "ferromagnetic"}, "notes_on_the_results": {"notes": ["The remaining notes are on the crystal's structure and ground state.", "The crystal lies 39 meV per atom above another structure of this formula, a measured one (COD 9010357) in space group Cmcm.", "The moments vanish in a run with spin–orbit coupling, so the magnetic order that is given may exist only without it."]}, "run_times": {"this_property": ["Our DFT code, r²SCAN single point with Bader charges (20 atoms, 512 k-points, spin-polarised): 61 s on 16 vCPUs (AMD EPYC)."]}}